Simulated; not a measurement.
{"formula": "Pt2Se3", "space_group": "R-3m", "property": "shifts of the vibrations at Γ with pressure", "method": {"name": "harmonic modes at Γ, from force constants by displacements in r²SCAN+rVV10, in cells with 2% less and more volume, with the shape and atoms relaxed", "program": "The DFT code, with our own scripts for the modes and their slopes", "known_error": "In our only test on a metal, Sb, the slope was nearly twice the measured one, while in 14 insulators without moments, half of 62 measured slopes, all under 10 cm⁻¹ per GPa, were met within 0.4."}, "notes": ["A Grüneisen parameter is −d ln ν/d ln V, and a slope is that times the frequency over the bulk modulus, both at zero pressure and 0 K.", "Under 50 cm⁻¹ neither a Grüneisen parameter nor a slope counts as a value, since a small error in the forces can change them much.", "In our tests, two codes' Grüneisen parameters differed by up to 0.15 for lines above 170 cm⁻¹, and mostly by up to 0.4 for those from 90 to 150, and none under 90 was compared. For a line near 90 cm⁻¹ that pressure softens fast, they were −5.9 and −4.4.", "In our tests on 20 non-magnetic metals in r²SCAN, 1.5 times the k-points along each axis changed the highest line's Grüneisen parameter by 3% or less in 18, and by 10 and 14% in the other two.", "The k-points can move a metal's low modes far: in our tests a denser mesh raised one by half in one metal, and made a large imaginary one real in another.", "The values leave out spin–orbit coupling."], "caution": "Some of these results are doubtful; see the notes after them.", "structure": {"cell": {"a": 3.74, "c": 50.134}, "sites": [["Pt", "6c", 0, 0, 0.0517], ["Pt", "6c", 0, 0, 0.1508], ["Se", "6c", 0, 0, 0.2558], ["Se", "6c", 0, 0, 0.3594], ["Se", "6c", 0, 0, 0.4615]], "relaxed_in": "r²SCAN+rVV10", "starting_structure": "a calculated one, made by putting other elements into a structure from the Materials Project or the Crystallography Open Database and relaxing it with the learned potential PET-OMat"}, "values": {"highest_mode_slope_cm-1_per_GPa": 0.7, "highest_mode_gruneisen_parameter": 0.13, "least_gruneisen_parameter_of_modes_from_50_cm-1": -0.09, "modes": [{"frequency_cm-1": 26, "symmetry": "Eu", "allowed_in": "infrared", "gruneisen_parameter": null, "slope_cm-1_per_GPa": null, "kinetic_energy_and_motion": "Pt 66%, Se 34%"}, {"frequency_cm-1": 29, "symmetry": "Eg", "allowed_in": "Raman", "gruneisen_parameter": null, "slope_cm-1_per_GPa": null, "kinetic_energy_and_motion": "Pt 58%, Se 42%"}, {"frequency_cm-1": 35, "symmetry": "A1g", "allowed_in": "Raman", "gruneisen_parameter": null, "slope_cm-1_per_GPa": null, "kinetic_energy_and_motion": "Pt 59%, Se 41%"}, {"frequency_cm-1": 38, "symmetry": "A2u", "allowed_in": "infrared", "gruneisen_parameter": null, "slope_cm-1_per_GPa": null, "kinetic_energy_and_motion": "Pt 66%, Se 34%"}, {"frequency_cm-1": 110, "symmetry": "Eg", "allowed_in": "Raman", "gruneisen_parameter": 0.6, "slope_cm-1_per_GPa": 1.6, "kinetic_energy_and_motion": "Pt 59%, Se 41%"}, {"frequency_cm-1": 133, "symmetry": "A1g", "allowed_in": "Raman", "gruneisen_parameter": 0.8, "slope_cm-1_per_GPa": 2.6, "kinetic_energy_and_motion": "Pt 63%, Se 37%"}, {"frequency_cm-1": 172, "symmetry": "Eg", "allowed_in": "Raman", "gruneisen_parameter": -0.09, "slope_cm-1_per_GPa": -0.3, "kinetic_energy_and_motion": "Se 100%"}, {"frequency_cm-1": 172, "symmetry": "Eu", "allowed_in": "infrared", "gruneisen_parameter": 0.07, "slope_cm-1_per_GPa": 0.3, "kinetic_energy_and_motion": "Se 99%"}, {"frequency_cm-1": 186, "symmetry": "A2u", "allowed_in": "infrared", "gruneisen_parameter": 0.31, "slope_cm-1_per_GPa": 1.4, "kinetic_energy_and_motion": "Se 72%, Pt 28%"}, {"frequency_cm-1": 189, "symmetry": "Eu", "allowed_in": "infrared", "gruneisen_parameter": 0.31, "slope_cm-1_per_GPa": 1.4, "kinetic_energy_and_motion": "Se 72%, Pt 28%; stretches Pt–Se"}, {"frequency_cm-1": 204, "symmetry": "A2u", "allowed_in": "infrared", "gruneisen_parameter": 0.29, "slope_cm-1_per_GPa": 1.4, "kinetic_energy_and_motion": "Se 100%"}, {"frequency_cm-1": 206, "symmetry": "A1g", "allowed_in": "Raman", "gruneisen_parameter": 0.46, "slope_cm-1_per_GPa": 2.2, "kinetic_energy_and_motion": "Se 98%"}, {"frequency_cm-1": 212, "symmetry": "Eg", "allowed_in": "Raman", "gruneisen_parameter": 0.4, "slope_cm-1_per_GPa": 2.0, "kinetic_energy_and_motion": "Se 59%, Pt 41%; stretches Pt–Se"}, {"frequency_cm-1": 212, "symmetry": "A1g", "allowed_in": "Raman", "gruneisen_parameter": 0.13, "slope_cm-1_per_GPa": 0.7, "kinetic_energy_and_motion": "Se 65%, Pt 35%"}, {"frequency_cm-1": 218, "symmetry": "Eu", "allowed_in": "infrared", "gruneisen_parameter": 0.36, "slope_cm-1_per_GPa": 1.8, "kinetic_energy_and_motion": "Se 56%, Pt 44%; stretches Pt–Se"}, {"frequency_cm-1": 225, "symmetry": "A2u", "allowed_in": "infrared", "gruneisen_parameter": 0.02, "slope_cm-1_per_GPa": 0.1, "kinetic_energy_and_motion": "Se 56%, Pt 44%; stretches Pt–Se"}, {"frequency_cm-1": 226, "symmetry": "Eg", "allowed_in": "Raman", "gruneisen_parameter": 0.67, "slope_cm-1_per_GPa": 3.6, "kinetic_energy_and_motion": "Se 59%, Pt 41%; stretches Pt–Se"}, {"frequency_cm-1": 229, "symmetry": "A1g", "allowed_in": "Raman", "gruneisen_parameter": 0.13, "slope_cm-1_per_GPa": 0.7, "kinetic_energy_and_motion": "Se 59%, Pt 41%; stretches Pt–Se"}], "bulk_modulus_GPa": 43, "percent_change_of_axes_for_1_percent_of_volume": {"a": 0.04, "c": 0.91}}, "ground_state": {"method": "r²SCAN+rVV10", "program": "dft", "energy_above_hull_meV_per_atom": 16, "magnetic_order": "none"}, "notes_on_the_results": {"notes": ["If it's really a metal, free electrons largely hide the infrared lines.", "A separate calculation of its harmonic spectrum, by frozen waves, found no imaginary mode at its own wavevectors."]}, "run_times": {"this_property": ["r²SCAN+rVV10 relaxation in a fixed cell, 7 runs (10 atoms, 484 k-points): from 12 s (2 steps) to 20 s (5 steps) on 16 vCPUs, summing to 1.7 min.", "r²SCAN+rVV10 finite-difference Γ-point phonons with their ground state, 3 runs (10 atoms, 484 k-points): 4.7 to 6.0 min each on 16 vCPUs, summing to 16 min.", "Together these used 4.8 vCPU-hours."]}}